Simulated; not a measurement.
{"formula": "SnSi2S6", "space_group": "C2/c", "property": "lattice thermal conductivity", "of": {"temperature_K": 300}, "method": {"name": "the phonons' Boltzmann equation with three-phonon, four-phonon and isotope scattering, and wave-like tunnelling between branches, on forces from r²SCAN", "program": "The DFT code, phono3py 4.13 and FourPhonon 1.3, with our own scripts for the force constants", "known_error": "In our test of r²SCAN near 300 K on 44 crystals that are bonded in three dimensions, it lay typically 13% above single crystals' measured values and 50% above polycrystals', and one in ten was off by a factor of 2."}, "notes": ["Sn and Si are ordered here on sites with like surroundings, over which a real sample may mix them at random. The conductivity is the ordered model's. Scattering by disorder is left out, so the disordered alloy's may be several times lower, above all where it mixes unlike masses.", "The conductivity is a mean over directions, for the perfect lattice as it is at 0 K, whether or not that survives to this temperature.", "The force constants were fitted to the forces in 78 randomly displaced supercells, with Born charges found by perturbation theory with r²SCAN.", "The strongest bonds set the cubic forces' share, which says little of a loosely held atom.", "The carriers' medians are weighted by the heat that each mode carries, and that of the free path needn't be the product of the other two. These medians follow whichever modes still carry the heat, so more scattering can raise them.", "Branches are counted from the lowest at each wavevector.", "The phonons' mesh has 450 wavevectors, and a listed mode's share of the heat is that of all its equivalent wavevectors together. The modes nearest Γ also stand for the longer waves that the mesh misses, so their shares, and those of the lowest frequencies, depend on the mesh.", "Tunnelling between branches is in the conductivity, and is left out of the shares of the heat and of the medians.", "An element's sites are numbered in the order in which the structure lists them.", "Wavevectors q are in the reciprocal axes of the conventional cell.", "The values leave out spin–orbit coupling.", "The remaining notes are on the crystal's structure and ground state.", "The gap in r²SCAN is typically 20 to 30% too narrow, by our tests."], "structure": {"cell": {"a": 12.803, "b": 12.849, "c": 5.873, "beta": 116.48}, "sites": [["Sn", "4e", 0, 0.2083, 0.25], ["Si", "8f", 0.2139, 0.4216, 0.3216], ["S", "8f", 0.1083, 0.0889, 0.6005], ["S", "8f", 0.1281, 0.2883, 0.1004], ["S", "8f", 0.1582, 0.4342, 0.6126]], "relaxed_in": "r²SCAN", "starting_structure": "a calculated one from the Alexandria database"}, "values": {"conductivity_W_per_m_K": 2.7, "conductivity_by_axis_W_per_m_K": {"a": 2.9, "b": 2.5, "c": 2.6}, "isotopically_pure_conductivity_W_per_m_K": 2.7, "conductivity_in_100_nm_grains_W_per_m_K": 1.7, "conductivity_by_axis_within_one_100_nm_grain_W_per_m_K": {"a": 1.8, "b": 1.7, "c": 1.7}, "frequency_below_which_heat_is_carried_in_100_nm_grains_cm-1": {"50%": 46, "90%": 138}, "percent_of_heat_by_the_lowest_three_branches_in_100_nm_grains": 65, "lattice_thermal_diffusivity_mm2_per_s": 1.8, "isochoric_heat_capacity_MJ_per_m3_K": 1.46, "heat_carriers": {"median_free_path_nm": 49, "median_speed_km_per_s": 2.3, "median_lifetime_ps": 19, "percent_of_heat_capacity_that_carries_half_the_heat": 0.71}, "frequency_below_which_heat_is_carried_cm-1": {"50%": 37, "90%": 112}, "percent_of_heat_by_frequency_cm-1": {"0 to 20": 19, "20 to 40": 39, "40 to 60": 20, "60 to 80": 8, "80 to 100": 2, "100 to 120": 2, "120 to 140": 3, "140 to 160": 1, "160 to 180": 0, "180 to 200": 1, "over 200": 4}, "percent_of_heat_by_branch": {"1": 32, "2": 25, "3": 20, "4": 4, "5": 3, "6": 1, "7 to 54": 15}, "modes_that_carry_the_most_heat": [{"branch": 3, "at": "q = (0, 0, 1/9)", "equivalent_wavevectors": 2, "frequency_cm-1": 27, "speed_km_per_s": 3.6, "lifetime_ps": 55, "percent_of_heat": 2.5}, {"branch": 1, "at": "q = (1/5, 0, −1/9)", "equivalent_wavevectors": 2, "frequency_cm-1": 17, "speed_km_per_s": 3.0, "lifetime_ps": 80, "percent_of_heat": 2.4}, {"branch": 3, "at": "q = (1/5, 0, −1/9)", "equivalent_wavevectors": 2, "frequency_cm-1": 26, "speed_km_per_s": 3.5, "lifetime_ps": 48, "percent_of_heat": 2.0}, {"branch": 1, "at": "q = (0, 0, 1/9)", "equivalent_wavevectors": 2, "frequency_cm-1": 18, "speed_km_per_s": 3.0, "lifetime_ps": 67, "percent_of_heat": 2.0}, {"branch": 2, "at": "q = (0, 1/5, 0)", "equivalent_wavevectors": 2, "frequency_cm-1": 17, "speed_km_per_s": 3.2, "lifetime_ps": 74, "percent_of_heat": 2.0}, {"branch": 1, "at": "q = (1/5, 1/5, 0)", "equivalent_wavevectors": 4, "frequency_cm-1": 16, "speed_km_per_s": 2.4, "lifetime_ps": 61, "percent_of_heat": 1.8}, {"branch": 2, "at": "q = (1/5, 1/5, −1/9)", "equivalent_wavevectors": 4, "frequency_cm-1": 24, "speed_km_per_s": 2.7, "lifetime_ps": 44, "percent_of_heat": 1.8}, {"branch": 2, "at": "q = (1/5, 0, 0)", "equivalent_wavevectors": 2, "frequency_cm-1": 20, "speed_km_per_s": 3.3, "lifetime_ps": 52, "percent_of_heat": 1.7}], "heat_capacity_weighted_anharmonic_linewidth_percent_of_frequency": 1.4, "cubic_forces_at_classical_thermal_displacements_percent_of_harmonic": 16, "four_phonon_percent_of_heat_carrying_phonons_scattering": 15, "tunnelling_percent_of_conductivity": 5}, "ground_state": {"method": "r²SCAN", "program": "dft", "energy_above_hull_meV_per_atom": 71, "magnetic_order": "none"}, "notes_on_the_results": {"notes": ["The conductivity would be 20% higher without four-phonon scattering, and unchanged in the relaxation-time approximation.", "Our own correction for the longest sound waves, which phono3py's mesh samples poorly, gives 14% of the conductivity.", "The grains' walls are taken to scatter every phonon. The conductivity in grains includes 0.14 W/(m K) of tunnelling, which was calculated again with the walls' scattering added to the modes' widths. The values by axis within one grain include tunnelling.", "Tunnelling isn't calculated again for the mean values without four-phonon scattering and with one isotope of each element, but is held at 0.14 W/(m K).", "By the fitted force constants, the lowest optical mode at Γ is 47 cm⁻¹, with 58% of its kinetic energy on S (28% on S3 and 20% on S1) and 33% on Sn; and the lowest mode of the waves that double the cell, at q = (1/2, 1/2, 0), is 36 cm⁻¹, with 53% of its kinetic energy on S (23% on S1 and 15% on S2), 37% on Sn and 10% on Si. Under 40 cm⁻¹ the fit can be off by tens of cm⁻¹, and can hide a weak instability. A mode can be low because its atoms are heavy, so these shares needn't show which atom is held most loosely.", "A separate calculation of its harmonic spectrum, by frozen waves, found no imaginary mode at its own wavevectors."]}, "run_times": {"this_property": ["Drawing of randomly displaced supercells: 2 s on 4 vCPUs (Intel Xeon).", "r²SCAN single point, 82 runs: from 5 s (54 atoms, 6 k-points) to 41 s (90 atoms, 6 k-points) on 16 vCPUs, summing to 17 min.", "r²SCAN DFPT permittivity and Born charges with their ground state (18 atoms, 45 k-points, further k-points of its own for the field's response): 30 s on 16 vCPUs (Intel Xeon).", "phono3py and FourPhonon, phonon Boltzmann transport with three-phonon scattering and randomly sampled four-phonon processes, after a fit of force constants to given forces (18 atoms, 450 three-phonon q-points): 7.2 min on 16 vCPUs (AMD EPYC).", "Together these used 6.6 vCPU-hours."]}}